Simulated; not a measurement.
{"formula": "C10H12N2O4Zn", "space_group": "P2/c", "property": "refractive index and optical absorption", "method": {"name": "r²SCAN+rVV10 by independent particles, moved to HSE06's gap, without excitons, local fields, phonons or spin–orbit coupling", "program": "dft", "known_error": "In our tests on 54 crystals with direct gaps over 1.2 eV, it missed the refractive index measured below the gap by 3% on average, while Abbe numbers were about a quarter too high, and absorption near the edge was often only half the measured."}, "notes": ["Local fields would lower the index and the absorption most for light polarised perpendicular to its chains.", "The remaining notes are on the crystal's structure and ground state.", "The gap in r²SCAN+rVV10 is typically 20 to 30% too narrow, by our tests."], "values": {"refractive_index_at_long_wavelengths": 1.74, "electronic_permittivity": 3.03, "refractive_index_at_589_nm": 1.78, "refractive_index_at_589_nm_by_polarisation": {"at 52° from c": 1.56, "along b": 1.87, "at 37° from a": 1.88}, "birefringence_at_long_wavelengths": 0.281, "birefringence_at_589_nm": 0.316, "abbe_number": 27, "onset_of_direct_absorption_at_1_per_μm_eV": 4.69, "onset_above_band_gap_eV": 0.04, "onset_of_direct_absorption_at_10_per_μm_eV": 4.75, "direct_absorption_at_589_nm_per_μm": 0, "efficiency_of_an_ideal_solar_cell_0.5_μm_thick_by_direct_absorption_percent": 0.0}, "structure": {"cell": {"a": 5.545, "b": 7.085, "c": 13.309, "beta": 105.16}, "sites": [["N", "4g", 0.1934, 0.0754, 0.3421], ["H", "4g", 0.1329, 0.0832, 0.408], ["H", "4g", 0.1735, 0.3777, 0.3307], ["H", "4g", 0.1654, 0.394, 0.0783], ["H", "4g", 0.2583, 0.2571, 0.2291], ["H", "4g", 0.3818, 0.0514, 0.3649], ["H", "4g", 0.3541, 0.1696, 0.9788], ["Zn", "2e", 0, 0.8673, 0.25], ["C", "4g", 0.1359, 0.2522, 0.2813], ["C", "4g", 0.2804, 0.239, 0.6182], ["C", "4g", 0.313, 0.4391, 0.0443], ["C", "4g", 0.3958, 0.3744, 0.5581], ["C", "4g", 0.4164, 0.3147, 0.9868], ["O", "4g", 0.1692, 0.3128, 0.6815], ["O", "4g", 0.2932, 0.0654, 0.6034]], "relaxed_in": "r²SCAN+rVV10", "starting_structure": "a measured one from the Crystallography Open Database"}, "ground_state": {"method": "r²SCAN+rVV10", "program": "dft", "energy_above_hull_meV_per_atom": 122, "magnetic_order": "none"}, "notes_on_the_results": {"notes": ["Every transition is moved up by 0.97 eV, which makes the least direct gap 4.68 eV, as in HSE06. The band gap in HSE06 is 4.66 eV, and without phonons nothing is absorbed between the two.", "The transition across r²SCAN+rVV10's least direct gap, at Γ, is weak: its Kane energy 2|p|²/m is 0.19 eV, as a mean over polarisations. The first transition at that point whose mean Kane energy is 1 eV or more lies 0.15 eV higher. But absorption is strong just above that gap, so the transition across the least direct gap doesn't describe the edge.", "Some polarisation reaches 1 per μm at 4.68 eV, and at 4.93 eV all of them do, a spread of 0.25 eV. The first polarisation lies along b and the last at 50° from c, 90° apart.", "Up to 12 eV, the mean ε₂, smoothed, has peaks of 3.0 at 4.9 eV, 2.8 at 5.6 eV, 2.3 at 6.2 eV and 1.7 at 9.0 eV.", "The onsets share the error of HSE06's gap. In our tests on crystals other than halides to which it gave 4 to 6 eV, HSE06 missed 14 measured band gaps by 0.4 eV on average, nearly always too narrow, and 28 edges of absorption by as much, either way."]}, "run_times": {"this_property": ["HSE06 single point with band energies (58 atoms, 18 k-points, bands at 8 k-points): 67 s on 16 vCPUs (AMD EPYC).", "r²SCAN+rVV10 single point with independent-particle optics, 2 runs (58 atoms, 40 k-points): 24 s (1 k-point for the optics, 84 empty bands) and 4.2 min (130 empty bands) on 16 vCPUs (AMD EPYC).", "Together these used 92 vCPU-minutes."]}}